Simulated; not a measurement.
{"formula": "SiH4Te", "space_group": "Amm2", "property": "Bader charges", "method": {"name": "r²SCAN+rVV10, with Bader's analysis of the density", "program": "our DFT code", "known_error": "In our tests on over 100 crystals, our DFT code's and VASP's mean charges of an element differed by 0.01 e in the median, and by about 0.3 e at most, in perchlorates, where our DFT code's match a calculation with all the electrons."}, "notes": ["Sites are numbered by element in the order of the structure's list, and are given only where an element's atoms differ by 0.05 e or more.", "A Bader charge is not an oxidation state: in a salt it's usually smaller, and in an alloy it also counts how the atoms share the space.", "Our own script averages the atoms' charges, and gives any maximum of the density on a bond between two like atoms of a non-metal or metalloid to those atoms.", "The values leave out spin–orbit coupling.", "The remaining notes are on the crystal's structure and ground state.", "The gap in r²SCAN+rVV10 is typically 20 to 30% too narrow, by our tests."], "values": {"mean_charges_e": {"Si": 2.01, "H": -0.34, "Te": -0.66}, "charges_of_unlike_sites_e": {"H1": -0.67, "H2": -0.01}, "mean_basin_volumes_Å3": {"Si": 10.8, "H": 11.4, "Te": 48.1}}, "structure": {"cell": {"a": 3.817, "b": 7.362, "c": 7.828}, "sites": [["Si", "2a", 0, 0, 0], ["H", "4d", 0, 0.1655, 0.1079], ["H", "4e", 0.5, 0.0508, 0.337], ["Te", "2b", 0.5, 0, 0.7922]], "relaxed_in": "r²SCAN+rVV10", "starting_structure": "a calculated one from the Alexandria database"}, "ground_state": {"method": "r²SCAN+rVV10", "program": "our DFT code", "energy_above_hull_meV_per_atom": 31, "magnetic_order": "none"}, "notes_on_the_results": {"notes": ["The basins leave out 5% of the cell, where the density is under 0.001 electrons per bohr³.", "The remaining notes are on the crystal's structure and ground state.", "The crystal's relaxation began in space group Cm with 6 atoms in the primitive cell, and ended within 0.03 Å of the higher symmetry of space group Amm2."]}, "run_times": {"this_property": ["Our DFT code, r²SCAN+rVV10 single point with Bader charges (6 atoms, 350 k-points): 22 s on 4 vCPUs (Intel Xeon)."]}}